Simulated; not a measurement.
{"formula": "Cs3Ag2CaBr9", "space_group": "P-3m1", "property": "optical response and colour of a metal", "method": {"name": "r²SCAN+rVV10", "program": "dft", "known_error": "In our tests on 21 metals, its reflectance near 633 nm missed the measured one by 4 percentage points in the median, but by 19 to 28 in copper, TiN and AuAl₂, and in an earlier test by 38 in VN."}, "notes": ["The spectrum is that of independent particles, without local fields or spin–orbit coupling. The free electrons' damping isn't calculated, but taken as 0.1 eV. The transitions between bands are smeared by 0.1 eV, and their lifetimes, which would smooth peaks and dips, are left out.", "A reflectance is a flat surface's at normal incidence, and the colour is that of its mirror reflection in daylight. They and ε are means over polarisations. The film is free-standing and has that mean ε, and the sunlight is AM1.5G. The sphere is far smaller than the wavelength, and a value for a range is a mean over photon energy. The dip is the lowest clear local minimum from 390 to 750 nm, and its place is only rough.", "The lowest plasmon is taken as the first energy at which ε₁ rises through zero with an ε₂ under 2, or under 5 if that zero is sharp. The strongest peak of energy loss can lie far higher."], "caution": "The crystal's structure or ground state is in some doubt; see the notes after the results.", "values": {"unscreened_plasma_energy_of_free_electrons_eV": 1.0, "least_unscreened_plasma_energy_over_polarisations_eV": 0.67, "polarisation_of_plasmon_and_onset": "across c", "lowest_plasmon_eV": 1.41, "interband_onset_eV": null, "width_of_clear_window_above_plasmon_eV": 0.0, "reflectance_percent": {"450 nm": 4, "550 nm": 5, "633 nm": 23, "650 nm": 22}, "permittivity_at_633_nm": {"ε1": 0.29, "ε2": 3.2}, "dip_in_reflectance": {"wavelength_nm": 520, "reflectance_percent": 0}, "interband_ε2": {"0.5 eV": 22, "0.75 eV": 13, "1 eV": 5.1, "1.25 eV": 1.5, "1.5 eV": 1.6, "2 eV": 2.8, "3 eV": 0.05, "5 eV": 0.55}, "colour_CIELAB": {"L*": 39, "a*": 33, "b*": 29, "C*": 44}, "sunlight_absorbed_by_an_opaque_piece_percent": 76, "daylight_through_a_10_nm_film_percent": 92, "width_of_hyperbolic_range_eV": 0.0, "absorption_of_a_small_sphere_in_water_um2_per_um3": {"400 to 700 nm": 7.6, "700 to 1350 nm": 20}, "mean_interband_ε2_from_800_to_2500_nm": 7.2}, "structure": {"cell": {"a": 7.722, "c": 9.514}, "sites": [["Cs", "1a", 0, 0, 0], ["Cs", "2d", "1/3", "2/3", 0.3352], ["Ag", "2d", "1/3", "2/3", 0.8437], ["Ca", "1b", 0, 0, 0.5], ["Br", "3e", 0.5, 0, 0], ["Br", "6i", 0.1702, 0.8298, 0.6748]], "relaxed_in": "r²SCAN+rVV10", "starting_structure": "a calculated one from the Alexandria database"}, "ground_state": {"method": "r²SCAN+rVV10", "program": "dft", "energy_above_hull_meV_per_atom": 40, "magnetic_order": "none"}, "notes_on_the_results": {"notes": ["The free electrons' plasma energy is 1.00 eV (1.1 across c and 0.7 along c). The plasmon is given for light polarised across c, where the crystal conducts best. That polarisation's ε₁ first rises through zero at 0.14 eV, but with an ε₂ of 57 that is too damped to count as a plasmon. The lowest zero that is sharp, or has little loss, is the plasmon at 1.41 eV. By axis, the lowest plasmons are: 1.41 eV (a zero at 0.14 eV is too damped) across c and 2.24 eV (a zero at 0.18 eV is too damped) along c.", "Up to 8 eV, the mean ε₂ of the transitions between bands has a local peak of 3.7 at 1.9 eV. For light polarised across c, the ε₂ of the transitions between bands is already over 1 at 0.3 eV, the lowest energy that is looked at, so no onset is given. But it falls under 1 higher up. Counting only energies below 5 eV, it stays there longest from 2.10 eV, and that stretch ends at 5.81 eV. It is over 1 at the plasmon, so no clear window, in which it would stay under 1, opens there.", "At 633 nm, depending on the polarisation, it reflects 21% across c and 29% along c, a contrast of 8 points.", "Between 0.5 and 5 eV, a small sphere of it in water absorbs with its most prominent peak at 1.16 eV, where its cross-section for each volume is 54 μm² per μm³ and ε is −3.1 + 1.7i for the polarisation that absorbs most. The sphere's plasmon needs ε₁ near −3.5 and a small ε₂.", "From 0.44 eV to 0.87 eV, ε₁ is negative for one polarisation and positive for another, and that is the widest of several such stretches. But to count as hyperbolic it has to be larger in size than ε₂ in both, and no such range is 0.05 eV wide. Within that stretch it comes nearest at 0.68 eV, where ε is −9.4 + 13i across c and 14 + 9.0i along c.", "The remaining notes are on the crystal's structure and ground state.", "The ground state's Fermi level lies about 0.2 eV below a gap of about 3.2 eV, with 2 holes between them for every 15 atoms.", "By the formula's charges, there are holes on its Ag or its anions, which r²SCAN+rVV10 may spread too far. So the real crystal may have moments or a gap, as most other salts with such holes do in our calculations."]}, "run_times": {"this_property": ["r²SCAN+rVV10 single point with independent-particle optics (15 atoms, 144 k-points, 206 bands, k·p interpolation between the k-points): 50 s on 16 vCPUs (Intel Xeon)."]}}